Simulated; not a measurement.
{"formula": "CoP2O7", "space_group": "P2_1", "property": "infrared spectrum", "method": {"name": "PBEsol+U (U = 3.32 eV on Co), from the harmonic vibrations at Γ and the Born charges", "program": "dft", "known_error": "In our tests of r²SCAN on 200 measured infrared and Raman lines of 41 crystals, half of the frequencies were within 1.6% and nine in ten within 7%, soft ones worst, but no intensity was compared with a measurement; none of those tests was on a magnet or was in PBEsol+U."}, "notes": ["By symmetry, the optical modes are 29A + 28B, seen in both Raman and infrared spectra.", "Only a few kinds of bond are examined in naming a mode's motion, so it may also stretch others.", "The lines are at their harmonic, transverse frequencies. Stability away from Γ wasn't calculated. Intensities are areas, averaged over directions and for a mole of the formula as it's written. A relative one has the largest as 100. Brackets give the direction of the field that is absorbed. Only the main shares of the kinetic energy are given.", "The remaining notes are on the crystal's structure and ground state.", "In our tests on oxides, the gap in r²SCAN with a U missed measured ones by 0.5 eV on average, and was about as often too wide as too narrow.", "r²SCAN+U can choose the wrong magnetic order, or give one to a crystal that really has none."], "caution": "The crystal's structure or ground state is in some doubt; see the notes after the results.", "values": {"infrared_active_lines": 57, "strongest_line_cm-1": null}, "structure": {"cell": {"a": 4.92, "b": 8.197, "c": 6.795, "beta": 105.22}, "sites": [["Co", "2a", 0.2171, 0, 0.2252], ["P", "2a", 0.25, 0.7365, 0.6111], ["P", "2a", 0.3701, 0.3145, 0.9999], ["O", "2a", 0.0117, 0.67, 0.6921], ["O", "2a", 0.1309, 0.4367, 0.9707], ["O", "2a", 0.139, 0.837, 0.4238], ["O", "2a", 0.282, 0.139, 0.0019], ["O", "2a", 0.43, 0.8578, 0.7802], ["O", "2a", 0.4394, 0.5947, 0.5845], ["O", "2a", 0.4676, 0.8396, 0.1605]], "relaxed_in": "r²SCAN+U (U = 2.3 eV on Co)", "starting_structure": "a calculated one from the Alexandria database"}, "ground_state": {"method": "r²SCAN+U", "program": "dft", "energy_above_hull_meV_per_atom": 130, "magnetic_order": "antiferromagnetic", "kind_of_order_is_decided_in_this_method": false}, "notes_on_the_results": {"notes": ["In r²SCAN+U the gap is under 0.3 eV, so the crystal was relaxed again in PBEsol+U, with a U of 3.32 eV on Co. These results are for that crystal, and the structure that is given is the one from which it began. The new cell is 0.6% smaller, and its gap on the k-mesh is 0.06 eV. In PBEsol+U the gap is only 0.05 eV, under our limit of 0.1 eV, below which the response to a field may not be converged. So the spectrum's numbers are only as calculated, and none but the number of lines counts as a value.", "The Born charges, as means over directions and each element's atoms, are 3.26 for Co, 3.27 for P and −1.40 for O. A line's dipole needn't follow from the mean Born charges, since their principal values run from −2.95 to 8.42 for Co, from −3.35 to 9.70 for P and from −9.33 to 2.50 for O.", "The remaining notes are on the crystal's structure and ground state.", "Another structure of this formula, one from the Materials Project in space group P-1, lies 8 meV per atom below the crystal.", "Against the structure on which the magnetic orders were first compared, the lowest one's relaxation strains the crystal by up to 1.4% and shifts atoms by up to 0.07 Å."]}, "run_times": {"this_property": ["PBEsol+U single point, 4 runs (20 atoms, spin-polarised): from 21 s (20 k-points, light settings) to 54 s (40 k-points) on 4 vCPUs (Intel Xeon), summing to 2.5 min.", "PBEsol+U single point (20 atoms, 352 k-points, spin-polarised): 2.8 min on 16 vCPUs (Intel Xeon).", "PBEsol+U search for the lowest filling of the orbitals, 2 runs (20 atoms, 12 k-points, spin-polarised, light settings): 40 s to 2.5 min each on 4 vCPUs (Intel Xeon).", "PBEsol+U relaxation, 2 runs (20 atoms, spin-polarised): 34 s (144 k-points, 3 steps) and 46 s (72 k-points, 11 steps) on 16 vCPUs (AMD EPYC).", "PBEsol+U single point with band energies, 2 runs (20 atoms, 352 k-points, spin-polarised): 59 s (bands at 58 k-points) and 2.5 min (bands at 390 k-points) on 16 vCPUs.", "PBEsol+U DFPT Γ-point phonons, permittivity and Born charges with their ground state (20 atoms, 144 k-points, spin-polarised): 3.7 h on 32 vCPUs (Intel Xeon).", "PBEsol+U DFPT permittivity and Born charges with their ground state (20 atoms, 576 k-points, spin-polarised): 4.4 h on 32 vCPUs (Intel Xeon).", "Together these used 262 vCPU-hours."]}}